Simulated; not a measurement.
{"formula": "Li2W(PO4)2", "space_group": "P2_1/c", "property": "refractive index and optical absorption", "method": {"name": "r²SCAN+U by independent particles, moved to HSE06's gap, without excitons, local fields, phonons or spin–orbit coupling", "program": "dft", "known_error": "We have no test on magnets, and in our tests on 54 other crystals with direct gaps over 1.2 eV, it missed the refractive index measured below the gap by 3% on average."}, "notes": ["In a magnet one shift for all transitions is crude, and those within an ion's own shell, which colour many such crystals, are missing. If p, d or f levels of W form a band edge, spin–orbit coupling mixes them, which can brighten a weak or forbidden transition, though not one that parity forbids, and can shrink the spread between polarisations.", "Spin–orbit coupling, which is left out, may change the gap and this spectrum.", "The onsets share the error of HSE06's gap. In our one test on a magnet of a 4d or 5d metal HSE06's gap was about 2 eV wider than the measured one, and in 44 magnetic insulators of 3d metals it missed by 0.7 eV on average.", "Coordinates of k are in the reciprocal axes of the conventional cell.", "The remaining notes are on the crystal's structure and ground state.", "The gap in r²SCAN+U may be too narrow, but a U on Mo or W can also open a gap in a crystal that is really a metal.", "The magnetic orders were compared without spin–orbit coupling, which is strong on W, and can change which is lowest.", "r²SCAN+U can choose the wrong magnetic order, or give one to a crystal that really has none."], "caution": "Some of these results are doubtful; see the notes after them.", "values": {"refractive_index_at_long_wavelengths": 1.77, "electronic_permittivity": 3.13, "refractive_index_at_589_nm": 1.86, "refractive_index_at_589_nm_by_polarisation": {"at 7° from a": 1.83, "nearly perpendicular to the ab plane": 1.88, "along b": 1.88}, "birefringence_at_long_wavelengths": 0.057, "birefringence_at_589_nm": 0.051, "abbe_number": null, "onset_of_direct_absorption_at_1_per_μm_eV": 2.15, "onset_above_band_gap_eV": 0.18, "onset_of_direct_absorption_at_10_per_μm_eV": 3.68, "direct_absorption_at_589_nm_per_μm": 0.35, "efficiency_of_an_ideal_solar_cell_0.5_μm_thick_by_direct_absorption_percent": 9.6}, "structure": {"cell": {"a": 5.07, "b": 7.934, "c": 8.959, "beta": 122.21}, "sites": [["Li", "4e", 0.0157, 0.1277, 0.4121], ["W", "2a", 0, 0, 0], ["P", "4e", 0.3363, 0.195, 0.801], ["O", "4e", 0.1926, 0.0721, 0.6529], ["O", "4e", 0.2036, 0.123, 0.2368], ["O", "4e", 0.2714, 0.157, 0.9474], ["O", "4e", 0.3016, 0.6957, 0.6108]], "relaxed_in": "r²SCAN+U (U = 3 eV on W)", "starting_structure": "a calculated one from the Alexandria database"}, "ground_state": {"method": "r²SCAN+U", "program": "dft", "energy_above_hull_meV_per_atom": 5, "magnetic_order": "ferromagnetic"}, "notes_on_the_results": {"notes": ["Every transition is moved down by 0.17 eV, which makes the least direct gap 2.00 eV, as in HSE06. The band gap in HSE06 is 1.97 eV, and without phonons nothing is absorbed between the two.", "The transition across r²SCAN+U's least direct gap, at the zone-boundary point k = (0.5, 0, 0), is forbidden or nearly so: its Kane energy 2|p|²/m is under 0.01 eV. No transition at that point up to 3.0 eV higher has a mean Kane energy of 1 eV.", "Some polarisation reaches 1 per μm at 2.12 eV, and at 2.21 eV all of them do, a spread of 0.10 eV. The first polarisation lies at 15° from c and the last nearly perpendicular to the bc plane, 80° apart.", "Up to 9 eV, the mean ε₂, smoothed by 0.1 eV, has 5 peaks, of which the lowest in energy and the most prominent are 0.26 at 2.3 eV, 1.1 at 3.8 eV, 1.2 at 5.8 eV and 1.2 at 6.4 eV.", "Light of 589 nm lies above the direct gap, so the index there is the real part of a complex one, which we haven't tested and which can change fast with the wavelength. The mean index doesn't rise from 656 nm to 486, where it is 1.82 and 1.78, so it has no Abbe number.", "Sunlight (AM1.5G) offers 15.2 mA/cm² above the band gap of 1.97 eV, of which a film 500 nm thick on a mirror, with no reflection at its front, absorbs 6.3. With only the radiative loss of a perfect absorber with that gap, a film's efficiency would be 9.6%.", "HSE06 can hold up moments and open a false gap in a compound of a 4d or 5d metal that is really a metal, as many ruthenates and molybdates are.", "The remaining notes are on the crystal's structure and ground state.", "Learned potentials relaxed some other structures of this formula and put them higher, and DFT didn't calculate them, so one may still be lower."]}, "run_times": {"this_property": ["HSE06 single point with band energies, 2 runs (26 atoms, 24 k-points, bands at 4 k-points, spin-polarised): 58 s to 2.2 min each on 16 vCPUs (Intel Xeon).", "PBEsol+U single point, 2 runs (26 atoms, 12 k-points, spin-polarised): 14 to 16 s each on 4 vCPUs (Intel Xeon).", "PBEsol+U search for the lowest filling of the orbitals (26 atoms, 12 k-points, spin-polarised, light settings): 77 s on 4 vCPUs (Intel Xeon).", "r²SCAN+U single point with independent-particle optics (26 atoms, 192 k-points, 160 bands, k·p interpolation between the k-points, spin-polarised): 1.8 min on 16 vCPUs (Intel Xeon).", "r²SCAN+U single point with independent-particle optics (26 atoms, 192 k-points, 1 k-point for the optics, 46 empty bands, spin-polarised): 2.3 min on 16 vCPUs (Intel Xeon).", "Together these used 2.1 vCPU-hours."]}}